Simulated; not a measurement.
{"series": "Responses to fields and strains: Hf0.5Zr0.5O2 with n Si on cation sites, in a cell of 32 formula units, as a (111) film at -2% strain", "what_changes": "the number n", "about": "These values are gathered from the members' own records, and the series may have further members that aren't given here. A pair of members is compared in the methods that have both. The methods disagree on it if two put it in opposite orders, each by more than any stated margin, and it's otherwise too close to tell if one is within that margin. Signs are counted likewise. A percentage is null where the mean size is within the margin. Agreement between methods doesn't show that they're right.", "quantities": [{"quantity": "the polar phase's static permittivity normal to the film", "methods_and_checks": ["DFT, for one domain at 0 K, from structures that the learned potential PET-MAD proposed. Each functional has its own relaxations. Against measurements, the static permittivity of stress-free cells in r²SCAN+rVV10 had errors of −31 to +145% (8 values) in HfO2 and its alloys and −11 to +27% (6 values) in ZrO2 and its alloys."], "members": [{"member": "n = 0 (Hf16Zr16O64)", "r²SCAN+rVV10": 23.0, "r²SCAN": 23.8, "PBEsol": 24.4, "LDA": 22.9}, {"member": "n = 2 (Hf15Zr15Si2O64)", "note": "Its own record lists a doubt. The polar phase's ions don't respond linearly to fields of ±1 MV/cm in r²SCAN+rVV10, so its linear values may hold only for much smaller ones.", "r²SCAN+rVV10": 29.1, "r²SCAN": 33.3, "PBEsol": 30.5, "LDA": 30.8}], "agreement": {"margin": 0.3, "all methods": {"on_each_member's_sign": {"agree": 2, "disagree": 0}, "on_each_pair's_order": {"agree": 1, "disagree": 0}}, "r²SCAN against r²SCAN+rVV10": {"on_each_member's_sign": {"agree": 2, "disagree": 0}, "on_each_pair's_order": {"agree": 1, "disagree": 0}, "mean_difference": 2.5, "mean_absolute_difference_as_percent_of_the_mean_size": 9.6, "mean_absolute_difference_in_changes_between_members_as_percent_of_their_mean_size": 55.7}, "PBEsol against r²SCAN+rVV10": {"on_each_member's_sign": {"agree": 2, "disagree": 0}, "on_each_pair's_order": {"agree": 1, "disagree": 0}, "mean_difference": 1.4, "mean_absolute_difference_as_percent_of_the_mean_size": 5.4, "mean_absolute_difference_in_changes_between_members_as_percent_of_their_mean_size": 0.0}, "LDA against r²SCAN+rVV10": {"on_each_member's_sign": {"agree": 2, "disagree": 0}, "on_each_pair's_order": {"agree": 1, "disagree": 0}, "mean_difference": 0.8, "mean_absolute_difference_as_percent_of_the_mean_size": 3.5, "mean_absolute_difference_in_changes_between_members_as_percent_of_their_mean_size": 29.5}}}, {"quantity": "the polar phase's e33, in C/m²", "methods_and_checks": ["DFT, for one domain at 0 K, from structures that the learned potential PET-MAD proposed. Each functional has its own relaxations. Signs are for an axis along the polarisation, as counted from the fluorite structure. This quantity wasn't checked against measurements in HfO2 or ZrO2."], "members": [{"member": "n = 0 (Hf16Zr16O64)", "r²SCAN+rVV10": -1.94, "r²SCAN": -1.72, "PBEsol": -1.85, "LDA": -2.11}, {"member": "n = 2 (Hf15Zr15Si2O64)", "note": "Its own record lists a doubt. The polar phase's ions don't respond linearly to fields of ±1 MV/cm in r²SCAN+rVV10, so its linear values may hold only for much smaller ones.", "r²SCAN+rVV10": -2.41, "r²SCAN": -2.22, "PBEsol": -2.28, "LDA": -2.61}], "agreement": {"margin": 0.015, "all methods": {"on_each_member's_sign": {"agree": 2, "disagree": 0}, "on_each_pair's_order": {"agree": 1, "disagree": 0}}, "r²SCAN against r²SCAN+rVV10": {"on_each_member's_sign": {"agree": 2, "disagree": 0}, "on_each_pair's_order": {"agree": 1, "disagree": 0}, "mean_difference": 0.205, "mean_absolute_difference_as_percent_of_the_mean_size": 9.4, "mean_absolute_difference_in_changes_between_members_as_percent_of_their_mean_size": 6.4}, "PBEsol against r²SCAN+rVV10": {"on_each_member's_sign": {"agree": 2, "disagree": 0}, "on_each_pair's_order": {"agree": 1, "disagree": 0}, "mean_difference": 0.11, "mean_absolute_difference_as_percent_of_the_mean_size": 5.1, "mean_absolute_difference_in_changes_between_members_as_percent_of_their_mean_size": 8.5}, "LDA against r²SCAN+rVV10": {"on_each_member's_sign": {"agree": 2, "disagree": 0}, "on_each_pair's_order": {"agree": 1, "disagree": 0}, "mean_difference": -0.185, "mean_absolute_difference_as_percent_of_the_mean_size": 8.5, "mean_absolute_difference_in_changes_between_members_as_percent_of_their_mean_size": 6.4}}}, {"quantity": "the polar phase's d33 with its plane clamped, in pm/V", "methods_and_checks": ["DFT, for one domain at 0 K, from structures that the learned potential PET-MAD proposed. Each functional has its own relaxations. Signs are for an axis along the polarisation, as counted from the fluorite structure. This quantity wasn't checked against measurements in HfO2 or ZrO2."], "members": [{"member": "n = 0 (Hf16Zr16O64)", "r²SCAN+rVV10": -3.1, "r²SCAN": -3.34, "PBEsol": -3.06, "LDA": -2.74}, {"member": "n = 2 (Hf15Zr15Si2O64)", "note": "Its own record lists a doubt. The polar phase's ions don't respond linearly to fields of ±1 MV/cm in r²SCAN+rVV10, so its linear values may hold only for much smaller ones.", "r²SCAN+rVV10": -11.97, "r²SCAN": -20.38, "PBEsol": -11.58, "LDA": -8.46}], "agreement": {"margin": 0.05, "all methods": {"on_each_member's_sign": {"agree": 2, "disagree": 0}, "on_each_pair's_order": {"agree": 1, "disagree": 0}}, "r²SCAN against r²SCAN+rVV10": {"on_each_member's_sign": {"agree": 2, "disagree": 0}, "on_each_pair's_order": {"agree": 1, "disagree": 0}, "mean_difference": -4.32, "mean_absolute_difference_as_percent_of_the_mean_size": 57.4, "mean_absolute_difference_in_changes_between_members_as_percent_of_their_mean_size": 92.1}, "PBEsol against r²SCAN+rVV10": {"on_each_member's_sign": {"agree": 2, "disagree": 0}, "on_each_pair's_order": {"agree": 1, "disagree": 0}, "mean_difference": 0.215, "mean_absolute_difference_as_percent_of_the_mean_size": 2.9, "mean_absolute_difference_in_changes_between_members_as_percent_of_their_mean_size": 3.9}, "LDA against r²SCAN+rVV10": {"on_each_member's_sign": {"agree": 2, "disagree": 0}, "on_each_pair's_order": {"agree": 1, "disagree": 0}, "mean_difference": 1.93, "mean_absolute_difference_as_percent_of_the_mean_size": 25.7, "mean_absolute_difference_in_changes_between_members_as_percent_of_their_mean_size": 35.5}}}, {"quantity": "the tetragonal phase's static permittivity normal to the film, with its fourfold axis at about 55° to the film's normal", "methods_and_checks": ["DFT, for one domain at 0 K, from structures that the learned potential PET-MAD proposed. Each functional has its own relaxations. Against measurements, the static permittivity of stress-free cells in r²SCAN+rVV10 had errors of −31 to +145% (8 values) in HfO2 and its alloys and −11 to +27% (6 values) in ZrO2 and its alloys."], "members": [{"member": "n = 0 (Hf16Zr16O64)", "note": "In every method the tetragonal cell has distorted with the cell's own period, and only 0% of the Hf and Zr that could have eight bonds keep them. That can halve its permittivity.", "r²SCAN+rVV10": 19.4, "r²SCAN": 19.0, "PBEsol": 19.4, "LDA": 20.4}, {"member": "n = 2 (Hf15Zr15Si2O64)", "note": "In every method the tetragonal cell has distorted with the cell's own period, and only 27 to 53% of the Hf and Zr that could have eight bonds keep them. That can halve its permittivity.", "r²SCAN+rVV10": 27.7, "r²SCAN": 24.9, "PBEsol": 27.5, "LDA": 32.6}], "agreement": {"margin": 0.2, "all methods": {"on_each_member's_sign": {"agree": 2, "disagree": 0}, "on_each_pair's_order": {"agree": 1, "disagree": 0}}, "r²SCAN against r²SCAN+rVV10": {"on_each_member's_sign": {"agree": 2, "disagree": 0}, "on_each_pair's_order": {"agree": 1, "disagree": 0}, "mean_difference": -1.6, "mean_absolute_difference_as_percent_of_the_mean_size": 6.8, "mean_absolute_difference_in_changes_between_members_as_percent_of_their_mean_size": 28.9}, "PBEsol against r²SCAN+rVV10": {"on_each_member's_sign": {"agree": 2, "disagree": 0}, "on_each_pair's_order": {"agree": 1, "disagree": 0}, "mean_difference": -0.1, "mean_absolute_difference_as_percent_of_the_mean_size": 0.4, "mean_absolute_difference_in_changes_between_members_as_percent_of_their_mean_size": 2.4}, "LDA against r²SCAN+rVV10": {"on_each_member's_sign": {"agree": 2, "disagree": 0}, "on_each_pair's_order": {"agree": 1, "disagree": 0}, "mean_difference": 2.95, "mean_absolute_difference_as_percent_of_the_mean_size": 12.5, "mean_absolute_difference_in_changes_between_members_as_percent_of_their_mean_size": 47.0}}}, {"quantity": "the monoclinic phase's static permittivity normal to the film, with its long axis (when stress-free) at about 55° to the film's normal, its twofold axis at about 55° to the film's normal and the normal within its acute angle", "methods_and_checks": ["DFT, for one domain at 0 K, from structures that the learned potential PET-MAD proposed. Each functional has its own relaxations. Against measurements, the static permittivity of stress-free cells in r²SCAN+rVV10 had errors of −31 to +145% (8 values) in HfO2 and its alloys and −11 to +27% (6 values) in ZrO2 and its alloys."], "members": [{"member": "n = 0 (Hf16Zr16O64)", "note": "In every method the monoclinic cell lies 35 to 40% of the way from the pure phase to the tetragonal phase, so its permittivity can be far from an undistorted one's.", "r²SCAN+rVV10": 20.2, "r²SCAN": 20.4, "PBEsol": 20.9, "LDA": 20.4}, {"member": "n = 2 (Hf15Zr15Si2O64)", "note": "In every method the monoclinic cell lies 34 to 39% of the way from the pure phase to the tetragonal phase, so its permittivity can be far from an undistorted one's.", "r²SCAN+rVV10": 20.1, "r²SCAN": 20.3, "PBEsol": 20.7, "LDA": 20.1}], "agreement": {"margin": 0.2, "all methods": {"on_each_member's_sign": {"agree": 2, "disagree": 0}, "on_each_pair's_order": {"agree": 0, "disagree": 0, "too_close_to_tell": 1}}, "r²SCAN against r²SCAN+rVV10": {"on_each_member's_sign": {"agree": 2, "disagree": 0}, "on_each_pair's_order": {"agree": 0, "disagree": 0, "too_close_to_tell": 1}, "mean_difference": 0.2, "mean_absolute_difference_as_percent_of_the_mean_size": 1.0, "mean_absolute_difference_in_changes_between_members_as_percent_of_their_mean_size": null}, "PBEsol against r²SCAN+rVV10": {"on_each_member's_sign": {"agree": 2, "disagree": 0}, "on_each_pair's_order": {"agree": 0, "disagree": 0, "too_close_to_tell": 1}, "mean_difference": 0.65, "mean_absolute_difference_as_percent_of_the_mean_size": 3.2, "mean_absolute_difference_in_changes_between_members_as_percent_of_their_mean_size": null}, "LDA against r²SCAN+rVV10": {"on_each_member's_sign": {"agree": 2, "disagree": 0}, "on_each_pair's_order": {"agree": 0, "disagree": 0, "too_close_to_tell": 1}, "mean_difference": 0.1, "mean_absolute_difference_as_percent_of_the_mean_size": 0.5, "mean_absolute_difference_in_changes_between_members_as_percent_of_their_mean_size": null}}}]}